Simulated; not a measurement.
{"formula": "Ba2FeInO6", "space_group": "Fm-3m", "property": "electric field gradients and quadrupole couplings", "method": {"name": "r²SCAN+U (U = 2.5 eV on Fe)", "program": "dft", "known_error": "In our tests on 74 crystals, none a known magnet or with a U, 83 quadrupole couplings lay typically 10% from the measured ones, but small ones can be far off, and in four salts with nearly degenerate d orbitals Fe's Mössbauer splittings were mostly 1.6 to 3 times too large."}, "notes": ["The gradients are for atoms at rest. Vzz is the tensor's principal value of largest size. A coupling is the size of eQVzz/h, for the isotope's tabulated quadrupole moment Q (Stone, IAEA, INDC(NDS)-0833, 2021).", "Spin–orbit coupling is left out, which can move the gradients at and beside In. In our tests it moved some heavy elements' by next to nothing, and Bi's in Bi₂Se₃ by over half.", "The gradients are those of the magnetic state, whose order, uneven filling of the orbitals or slight distortion can give a site a gradient or an asymmetry that the structure's symmetry forbids. Where it makes a site's atoms differ, the largest is given. An NQR line leaves out the hyperfine field of that order, which would split it.", "The remaining notes are on the crystal's structure and ground state.", "r²SCAN+U can choose the wrong magnetic order, or give one to a crystal that really has none."], "caution": "The crystal's structure or ground state is in some doubt; see the notes after the results.", "structure": {"cell": {"a": 8.113}, "sites": [["Ba", "8c", 0.25, 0.25, 0.25], ["Fe", "4a", 0, 0, 0], ["In", "4b", 0.5, 0.5, 0.5], ["O", "24e", 0.235, 0, 0]], "relaxed_in": "r²SCAN+U (U = 2.5 eV on Fe)", "starting_structure": "a calculated one from the Alexandria database"}, "values": {"sites": {"Ba": {"Vzz_1e21_V_per_m2": 0.0}, "Fe": {"Vzz_1e21_V_per_m2": 0.0}, "In": {"Vzz_1e21_V_per_m2": 0.0}, "O": {"Vzz_1e21_V_per_m2": 13.6, "asymmetry": 0.0, "Vzz_axis": "along ⟨100⟩ (towards a neighbouring Fe)", "isotope": "17O", "quadrupole_coupling_size_MHz": 8.42, "highest_NQR_line_MHz": 2.53}}}, "ground_state": {"method": "r²SCAN+U", "program": "dft", "energy_above_hull_meV_per_atom": 45, "magnetic_order": "ferromagnetic"}, "notes_on_the_results": {"notes": ["Among the atoms of O, Vzz lies along 3 different directions.", "By Löwdin's projections, O's p orbital along the axis of Vzz holds 1.45 electrons, and the two across it 1.75 each on average. These counts move charge from anions to cations, so they compare only between sites with like neighbours, and to about 0.03 electron. In our tests such counts followed large changes of a gradient, but not always those of about 10%.", "The remaining notes are on the crystal's structure and ground state.", "The electrons with a U may settle in several states, and this is the lowest that a search found in this cell.", "The crystal comes out as a metal with its U, which suits insulators: a U favours moments, and an order of charges or orbitals that would open a gap can be missed."]}, "run_times": {"this_property": ["r²SCAN+U single point with electric field gradients (10 atoms, 14×14×14 k-mesh, spin-polarised): 30 s on 16 vCPUs (Intel Xeon).", "r²SCAN+U single point with electric field gradients (10 atoms, 11×11×11 k-mesh, spin-polarised): 38 s on 4 vCPUs (AMD EPYC).", "r²SCAN+U single point (10 atoms, 1,024 k-points, spin-polarised): 46 s on 4 vCPUs (AMD EPYC).", "Together these used 14 vCPU-minutes."]}}